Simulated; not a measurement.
{"formula": "Li2SO4·H2O", "space_group": "P2_1", "property": "effective masses", "method": {"name": "r²SCAN without spin–orbit coupling or phonons, as the bare bands' conductivity masses, averaged over each edge's carriers at 300 K", "program": "The DFT code and BoltzTraP2 26.3.1", "known_error": "We have no test on bands as narrow as its holes', whose masses depend strongly on the functional, and whose real carriers often hop as small polarons, while in our tests the electrons' masses of 12 semiconductors were 8% off HSE06's."}, "notes": ["A carrier's mass is the harmonic mean over directions.", "The distance to the next band is the least at one k-point, among the states within 0.1 eV of the edge.", "A density-of-states mass gives the effective density of states at 300 K, and can lie under the conductivity mass where a band isn't parabolic.", "The remaining notes are on the crystal's structure and ground state.", "The gap in r²SCAN is typically 20 to 30% too narrow, by our tests."], "values": {"electron_mass_mₑ": 0.62, "electron_masses_by_direction_mₑ": {"along b": 0.6, "at 15° from [10−1]": 0.62, "at 8° from [101]": 0.65}, "electron_density_of_states_mass_mₑ": 0.62, "effective_density_of_conduction_states_at_300_K_per_cm3": 1.2e+19, "conduction_bottom_at": "Γ", "distance_to_the_next_conduction_band_eV": 1.96, "hole_mass_mₑ": 29, "hole_masses_by_direction_mₑ": {"at 17° from [101]": 19, "at 6° from [10−1]": 36, "along b": 43}, "hole_density_of_states_mass_mₑ": 23, "effective_density_of_valence_states_at_300_K_per_cm3": 2.9e+21, "valence_top_at": "Γ", "distance_to_the_next_valence_band_eV": 0.0}, "structure": {"cell": {"a": 5.457, "b": 4.822, "c": 8.134, "beta": 107.04}, "sites": [["Li", "2a", 0.0593, 0, 0.3953], ["Li", "2a", 0.1958, 0.51, 0.0067], ["H", "2a", 0.4714, 0.8897, 0.3152], ["H", "2a", 0.4926, 0.633, 0.5489], ["S", "2a", 0.2088, 0.0125, 0.7918], ["O", "2a", 0.0649, 0.1243, 0.6209], ["O", "2a", 0.1025, 0.1336, 0.9241], ["O", "2a", 0.1759, 0.707, 0.7899], ["O", "2a", 0.4136, 0.9631, 0.4088], ["O", "2a", 0.481, 0.0868, 0.8289]], "relaxed_in": "r²SCAN", "starting_structure": "a measured one from the Crystallography Open Database"}, "ground_state": {"method": "r²SCAN", "program": "dft", "energy_above_hull_meV_per_atom": 0, "magnetic_order": "none"}, "run_times": {"this_property": ["r²SCAN single point with band energies, 5 runs (20 atoms, 48 k-points): from 11 s (bands at 76 k-points) to 22 s (bands at 320 k-points) on 16 vCPUs (AMD EPYC), summing to 76 s.", "BoltzTraP2, band interpolation and Boltzmann transport (20 atoms, 7 bands, 417 irreducible k-points): 6 s on 4 vCPUs (Intel Xeon).", "Together these used 21 vCPU-minutes."]}}